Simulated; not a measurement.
{"formula": "Rb2HfS4", "space_group": "Pbca", "property": "effective masses", "method": {"name": "r²SCAN+rVV10 without spin–orbit coupling or phonons, as the bare bands' conductivity masses, averaged over each edge's carriers at 300 K", "program": "The DFT code and BoltzTraP2 26.3.1", "known_error": "In our tests against HSE06 with spin–orbit coupling, r²SCAN's mean masses were 8% off for the electrons of 12 semiconductors and 13% off for the holes of nine, which were mostly too light."}, "notes": ["A carrier's mass is the harmonic mean over directions.", "The distance to the next band is the least at one k-point, among the states within 0.1 eV of the edge.", "Values are capped at 50 mₑ. A heavier mass is only rough, and the interpolation's noise can make it far too light.", "Coordinates of k are in the reciprocal axes of the conventional cell.", "The remaining notes are on the crystal's structure and ground state.", "The gap in r²SCAN+rVV10 is typically 20 to 30% too narrow, by our tests."], "values": {"electron_mass_mₑ": 3.0, "electron_masses_by_direction_mₑ": {"along b": 1.6, "along a": 3.1, "along c": 14}, "electron_density_of_states_mass_mₑ": 7.3, "effective_density_of_conduction_states_at_300_K_per_cm3": 5e+20, "conduction_bottom_at": "near k = (0.36, 0, 0.36)", "distance_to_the_next_conduction_band_eV": 0.0, "hole_mass_mₑ": 1.2, "hole_masses_by_direction_mₑ": {"along a": 0.4, "along c": 28, "along b": "over 50"}, "hole_density_of_states_mass_mₑ": 3.6, "effective_density_of_valence_states_at_300_K_per_cm3": 1.7e+20, "valence_top_at": "Γ", "distance_to_the_next_valence_band_eV": 0.0}, "structure": {"cell": {"a": 6.682, "b": 23.463, "c": 9.757}, "sites": [["Rb", "8c", 0.0405, 0.1977, 0.069], ["Rb", "8c", 0.1915, 0.5346, 0.3556], ["Hf", "8c", 0.0333, 0.1317, 0.673], ["S", "8c", 0.0463, 0.1593, 0.4167], ["S", "8c", 0.1308, 0.587, 0.0394], ["S", "8c", 0.1512, 0.5688, 0.6674], ["S", "8c", 0.2323, 0.7033, 0.7708]], "relaxed_in": "r²SCAN+rVV10", "starting_structure": "a calculated one from the Materials Project"}, "ground_state": {"method": "r²SCAN+rVV10", "program": "dft", "energy_above_hull_meV_per_atom": 0, "magnetic_order": "none"}, "notes_on_the_results": {"notes": ["Holes, whose edge lies at Γ: 0.40 mₑ along a, 27.6 along c and 55 along b, with a harmonic mean of 1.19. Their density-of-states mass, with all bands and valleys, is 3.57 mₑ. At the edge's own wavevector, the next band lies 0.02 eV lower. Among the states within 0.1 eV of the edge, that vertical distance falls to zero."]}, "run_times": {"this_property": ["r²SCAN+rVV10 single point with band energies, 7 runs (56 atoms, 8 k-points): from 9 s (bands at 1 k-point) to 9.6 min (bands at 320 k-points) on 16 vCPUs, summing to 32 min.", "BoltzTraP2, band interpolation and Boltzmann transport (56 atoms, 25 bands, 560 irreducible k-points): 8 s on 4 vCPUs (AMD EPYC).", "Together these used 8.5 vCPU-hours."]}}